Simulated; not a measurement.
{"formula": "AcURu2", "space_group": "R-3m", "property": "Mössbauer parameters", "of": {"nucleus": "99Ru"}, "method": {"name": "r²SCAN", "program": "dft", "known_error": "In our tests its isomer shifts missed 11 measured ones by 0.06 mm/s on average, of a range of 1.9."}, "notes": ["The parameters are for atoms at rest. Velocities are for the γ ray of 89.4 keV. The coupling is eQVzz, for the excited level's tabulated quadrupole moment Q of +231 mb (Stone, IAEA, INDC(NDS)-0833, 2021).", "The hyperfine field rests on the calculated magnetic order, leaves out its orbital and dipolar parts, which can be as large, and isn't given as a value. In our tests on two oxides, with parallel spins, it was 0.9 and 2.9 times the measured one.", "The isomer shift is against Ru metal, from the density at the nucleus by a straight line that is fitted to the measured shifts of 11 sites. Four of those are complex ions, which we calculated in salts of our own choice. We haven't compared this nucleus's calculated couplings with measured ones.", "Spin–orbit coupling is left out, which can move the gradients at and beside U. In our tests it moved some heavy elements' by next to nothing, and Bi's in Bi₂Se₃ by over half.", "The gradients are those of the magnetic state, whose order, uneven filling of the orbitals or slight distortion can give a site a gradient or an asymmetry that the structure's symmetry forbids.", "The remaining notes are on the crystal's structure and ground state.", "A partly filled 5f shell has several states in r²SCAN, and a calculation can end in one that is up to 0.1 eV per atom above the lowest, with another gap and another ranking of the magnetic orders. In our tests, r²SCAN's volumes for metals with moments on uranium ran from 4% too small to 7% too large.", "DFT can miss strong correlation in the 5f bands of uranium, so the real states at the Fermi level may be quite different.", "r²SCAN can give a metal moments that are too large, or that the real one lacks, and can choose the wrong order."], "caution": "The crystal's structure or ground state is in some doubt; see the notes after the results.", "values": {"sites": {"Ru": {"isomer_shift_mm_per_s": -0.05, "quadrupole_coupling_mm_per_s": -0.6, "Vzz_1e21_V_per_m2": -7.75, "asymmetry": 0, "Vzz_axis": "along c", "contact_hyperfine_field_T": null}}}, "structure": {"cell": {"a": 4.377, "c": 17.699}, "sites": [["Ac", "3a", 0, 0, 0], ["U", "3b", 0, 0, 0.5], ["Ru", "6c", 0, 0, 0.2]], "relaxed_in": "r²SCAN", "starting_structure": "a calculated one from the Alexandria database"}, "ground_state": {"method": "r²SCAN", "program": "dft", "energy_above_hull_meV_per_atom": 0, "magnetic_order": "ferromagnetic"}, "notes_on_the_results": {"notes": ["At Ru the calculation gives a contact hyperfine field of +15.6 T, counted as positive along the crystal's net spin moment.", "By Löwdin's projections, Ru's d orbitals hold 7.28 electrons, and dxy + dx²−y² − (dxz + dyz)/2 − dz² is −0.11, with z along the axis of Vzz. These counts move charge from anions to cations, so they compare only between sites with like neighbours, and to about 0.03 electron. A positive imbalance makes Vzz more positive, but uneven p orbitals, which aren't counted, often outweigh it.", "The remaining notes are on the crystal's structure and ground state.", "The ground state's moments on uranium are the spins alone, without the orbital moments that spin–orbit coupling brings. The real moments on uranium, and their order, may be quite different, and in many such metals they vanish.", "Spin–orbit coupling takes the ground state's density of states at the Fermi level from 0.64 to 0.88 per eV per atom. So large a change may come from a sharp peak, and is then unreliable."]}, "run_times": {"this_property": ["r²SCAN single point with electric field gradients, 2 runs (4 atoms, spin-polarised): 1.9 min (12,800 k-points) and 2.1 min (5,324 k-points) on 16 vCPUs.", "r²SCAN single point (4 atoms, 2,704 k-points, spin-polarised): 67 s on 16 vCPUs (Intel Xeon).", "Together these used 82 vCPU-minutes."]}}